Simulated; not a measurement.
{"material": "amorphous SiO₂/largely crystalline HfO₂ with an oxide layer of 75% Ac and 25% Gd", "family": "dipole layers between amorphous silica and largely crystalline hafnia", "design": {"dopant": "Gd", "codopant": "Ac", "share": 75}, "added_cations_1e14_per_cm2": {"Ac": 5.44, "Gd": 1.81}, "method": "Learned potentials made this structure. NEP89 quenched the two films, and PET-MAD relaxed them, and then, with every mass set to 25 u, melted the middle of the stack at 5000 K, held it at 3200 K for 4.5 ps, cooled it to 1400 K in 9 ps and then to 100 K, and relaxed it. r²SCAN in VASP at 420 eV (PAW, Γ point, dipole correction) then relaxed it for up to 12 steps, towards 0.12 eV/Å. Atoms tagged 0 stayed where the potentials put them, and those tagged 2 moved as one body. A threshold shift is the vacuum step of a blank, which is the same stack with a layer of HfO₂, less this stack's. The learned potential is poor for open 4f shells, so it melted Y in place of Gd, and only the DFT relaxation tells the two apart. There Gd is trivalent, with its 4f electrons held in the core, so their levels are left out of the gap. Our DFT code has no PAW file of Eu, Gd or Yb with 4f in the core, so VASP calculated these cells. The undoped ones are our DFT code's.", "check_against_measurements": "This method missed its check: for six elements, differences between mean shifts were 0.32 V off, where 0.25 was allowed and predicting no change gives 0.44. That supports a large change's direction, and not its size. The other quantities are unchecked. No measured shift was compared for Ac. Measured with Gd alone, in other stacks: about −0.35 V from a cap of unknown dose, though +0.11 V without the gate's silicon overlayer (Caraveo-Frescas et al., Applied Physics Letters, 2012).", "limits": "There is no silicon channel, gate metal or fixed charge, and the layer was put at the interface by hand. The potentials have no explicit long-range electrostatics. PET-MAD's energies favour large dipoles more than r²SCAN's do, so it probably exaggerates differences between layers. The slab's free faces can set its gap. The melt's height is fixed by an assumed volume for each oxide, which the added thickness mostly repeats.", "note": "This is one small glass. Its step scatters from glass to glass by 0.6 to 1.2 V, depending on the layer, so only the mean of many is a prediction. A state's shares are of its weight inside VASP's PAW spheres, and another division would give other shares.", "zero_of_the_shifts": "The blank only adds HfO₂ to HfO₂, which should shift nothing, yet its vacuum step lies 0.26 ± 0.05 V from that of the stack with no layer, for an unknown cause. So the zero of these shifts is unsure by about that much, and those from the blank were mostly more negative than the measured ones.", "threshold_shift_of_all_cells_V": {"mean": -0.62, "standard_error": 0.065, "cells": 128, "mean_from_the_stack_with_no_layer": -0.355}, "r2SCAN": {"vacuum_step_hafnia_less_silica_eV": -1.985, "slab_gap_eV": 3.119, "highest_filled_state_shares": {"Si": 0.01, "O": 0.95, "Hf": 0.0, "Gd": 0.0, "Ac": 0.05}, "lowest_empty_state_shares": {"Si": 0.01, "O": 0.23, "Hf": 0.48, "Gd": 0.02, "Ac": 0.26}, "threshold_shift_V": 0.589, "largest_force_left_eV_per_angstrom": 0.101, "dopants": {"Ac": {"effective_coordination_number": 5.89, "oxygen_bond_angstrom": 2.566, "share_of_its_oxygens_on_Si": 0.5, "share_of_its_oxygens_on_Hf": 0.59}, "Gd": {"effective_coordination_number": 5.51, "oxygen_bond_angstrom": 2.336, "share_of_its_oxygens_on_Si": 0.58, "share_of_its_oxygens_on_Hf": 0.5}}, "Si_O_Si_bridges": 38, "oxygens_on_one_Si": 19, "O_O_bonds": 0}, "structure_from_the_learned_potentials": {"cell_angstrom": [10.5, 10.5, 30.0], "elements": "Si O O Si O O O O O O O O O O Si O O O O Si O Si O Si O O O Si O O Si O Si Si O O O O O Si O O Si Si Si Si Si O O O O O O Si Si O O O Si Si Si Si O O O O O O Si Si O O O O Hf O O Hf Hf O O Hf O O O O O Hf Hf O O Hf Hf O O Hf O O O O O Hf O O O Hf Hf Hf O O Hf O O O Hf O O O O O O O O Hf O Hf Hf Hf Hf O O O O O O O O Hf Hf Hf Hf O O O O O Gd O O Ac O O Gd O O O Ac Ac Ac O O O Ac Ac", "tags": "10011111001101001000000010101101100110010001010000011001001111001111100122122122222111111222112121112121222112121222112211221121211122121222111111111111111111111111", "positions_angstrom": [[5.959, 5.89, 9.818], [6.033, 1.217, 6.406], [3.886, 8.082, 8.722], [7.689, 4.611, 13.438], [3.016, 8.031, 15.872], [10.066, 9.512, 12.602], [9.24, 1.04, 10.573], [7.056, 6.94, 10.057], [4.447, 2.524, 8.133], [1.002, 2.716, 5.369], [2.216, 7.374, 18.359], [6.765, 1.63, 10.355], [8.086, 0.843, 8.092], [1.374, 7.915, 9.79], [3.244, 1.565, 8.662], [6.092, 9.52, 7.938], [2.39, 2.488, 12.389], [9.304, 9.105, 8.141], [6.905, 5.936, 6.135], [1.547, 9.244, 5.973], [5.449, 5.414, 8.385], [9.769, 4.477, 8.602], [0.288, 3.91, 7.502], [2.596, 6.413, 6.096], [6.975, 0.086, 12.456], [10.462, 9.365, 5.694], [9.664, 6.722, 12.029], [6.982, 0.121, 7.108], [0.698, 4.816, 17.942], [5.178, 5.062, 10.912], [2.14, 1.703, 5.984], [2.439, 3.886, 14.311], [2.43, 7.145, 14.656], [4.805, 9.402, 8.909], [7.857, 9.764, 6.04], [8.762, 3.204, 9.083], [3.895, 6.448, 14.086], [8.753, 5.523, 7.912], [1.642, 5.239, 5.498], [3.442, 7.901, 17.428], [5.622, 3.816, 6.234], [9.032, 7.354, 6.077], [8.516, 5.862, 6.348], [5.425, 6.134, 14.726], [4.952, 2.414, 6.582], [2.906, 1.135, 11.672], [9.152, 8.893, 6.506], [4.192, 6.049, 6.077], [2.104, 0.169, 5.432], [2.278, 7.878, 5.391], [9.487, 4.816, 5.487], [2.671, 1.61, 10.156], [2.125, 10.405, 12.336], [5.515, 5.344, 6.749], [2.284, 7.912, 8.473], [4.557, 1.201, 11.908], [2.138, 6.531, 7.651], [2.01, 1.713, 7.62], [8.269, 1.691, 9.46], [1.04, 9.551, 13.282], [1.313, 3.344, 13.296], [9.966, 5.241, 11.62], [3.814, 0.082, 8.5], [1.738, 9.137, 7.577], [10.283, 5.078, 10.016], [8.586, 4.811, 14.734], [5.359, 9.711, 10.428], [6.896, 3.162, 13.502], [5.971, 0.464, 11.263], [0.465, 4.179, 5.912], [3.65, 2.209, 5.635], [5.157, 4.681, 15.443], [7.346, 10.137, 24.564], [2.098, 3.126, 24.582], [7.795, 8.31, 20.467], [2.098, 10.13, 24.57], [4.541, 6.623, 24.631], [4.895, 9.466, 19.58], [5.97, 3.126, 23.09], [9.785, 3.13, 24.628], [7.345, 3.133, 24.558], [0.725, 10.131, 23.098], [9.787, 6.633, 24.622], [7.637, 5.054, 17.266], [8.517, 1.048, 14.704], [9.386, 10.376, 16.817], [9.576, 1.523, 19.214], [2.762, 0.782, 17.574], [7.079, 4.966, 20.393], [2.098, 6.633, 24.58], [4.541, 3.121, 24.626], [0.727, 3.132, 23.107], [10.42, 3.35, 19.044], [8.625, 3.659, 20.031], [10.11, 4.881, 22.812], [9.903, 10.126, 18.709], [2.134, 8.378, 22.618], [1.08, 10.263, 20.899], [6.102, 10.049, 21.0], [6.726, 1.658, 18.79], [7.382, 8.38, 22.613], [1.458, 8.333, 20.108], [10.109, 8.382, 22.806], [1.19, 6.609, 20.966], [2.137, 4.883, 22.625], [8.64, 8.381, 24.195], [3.39, 1.373, 24.203], [7.871, 1.622, 20.435], [3.562, 8.312, 20.31], [7.384, 4.888, 22.609], [2.119, 1.598, 20.589], [4.541, 10.123, 24.628], [6.018, 6.635, 21.036], [9.787, 10.131, 24.621], [8.637, 1.381, 24.192], [7.381, 1.382, 22.606], [8.626, 7.508, 16.599], [6.279, 3.001, 20.996], [10.109, 1.384, 22.808], [4.854, 1.374, 22.807], [3.818, 0.762, 19.565], [1.364, 10.017, 18.328], [4.859, 4.877, 22.815], [3.39, 8.373, 24.204], [3.47, 3.183, 20.534], [4.989, 2.629, 19.353], [8.637, 4.881, 24.195], [10.349, 1.363, 15.666], [5.972, 10.127, 23.096], [0.765, 3.068, 20.908], [6.425, 5.708, 13.419], [0.737, 4.531, 12.376], [2.134, 1.386, 22.618], [4.858, 8.375, 22.813], [7.958, 6.497, 19.419], [7.347, 6.632, 24.574], [1.686, 2.205, 18.64], [0.728, 6.632, 23.103], [5.976, 6.627, 23.101], [3.393, 4.874, 24.208], [6.89, 6.892, 17.52], [8.496, 10.186, 20.32], [9.893, 8.31, 19.597], [0.103, 2.401, 13.798], [1.856, 1.703, 16.082], [3.948, 9.488, 17.66], [8.569, 1.669, 12.584], [9.654, 2.922, 16.827], [6.209, 7.287, 15.511], [2.754, 4.185, 16.599], [5.492, 4.576, 19.13], [0.623, 10.113, 14.751], [9.787, 5.618, 16.416], [6.626, 8.598, 18.802], [1.798, 8.11, 13.516], [1.351, 6.125, 15.312], [4.563, 3.858, 12.777], [9.6, 8.452, 10.271], [8.55, 9.098, 14.756], [4.708, 6.918, 17.717], [4.265, 2.367, 17.435], [8.618, 4.323, 12.093], [3.44, 5.688, 20.592], [7.185, 2.973, 16.388]]}, "structure_after_r2SCAN": {"cell_angstrom": [10.5, 10.5, 30.0], "elements": "Si O O Si O O O O O O O O O O Si O O O O Si O Si O Si O O O Si O O Si O Si Si O O O O O Si O O Si Si Si Si Si O O O O O O Si Si O O O Si Si Si Si O O O O O O Si Si O O O O Hf O O Hf Hf O O Hf O O O O O Hf Hf O O Hf Hf O O Hf O O O O O Hf O O O Hf Hf Hf O O Hf O O O Hf O O O O O O O O Hf O Hf Hf Hf Hf O O O O O O O O Hf Hf Hf Hf O O O O O Gd O O Ac O O Gd O O O Ac Ac Ac O O O Ac Ac", "tags": "10011111001101001000000010101101100110010001010000011001001111001111100122122122222111111222112121112121222112121222112211221121211122121222111111111111111111111111", "positions_angstrom": [[5.984, 6.01, 9.772], [6.033, 1.217, 6.406], [3.886, 8.082, 8.722], [8.026, 4.77, 13.405], [3.55, 8.46, 15.898], [10.374, 9.558, 12.684], [9.325, 1.027, 10.532], [7.058, 7.095, 9.955], [4.447, 2.524, 8.133], [1.002, 2.716, 5.369], [2.892, 7.832, 18.443], [6.856, 1.686, 10.297], [8.086, 0.843, 8.092], [1.421, 7.928, 9.815], [3.244, 1.565, 8.662], [6.092, 9.52, 7.938], [2.708, 2.717, 12.39], [9.304, 9.105, 8.141], [6.905, 5.936, 6.135], [1.547, 9.244, 5.973], [5.449, 5.414, 8.385], [9.769, 4.477, 8.602], [0.288, 3.91, 7.502], [2.596, 6.413, 6.096], [7.135, 0.22, 12.428], [10.462, 9.365, 5.694], [9.727, 6.764, 12.004], [6.982, 0.121, 7.108], [1.196, 5.169, 17.958], [5.262, 5.216, 10.927], [2.14, 1.703, 5.984], [2.667, 4.189, 14.284], [2.932, 7.492, 14.742], [4.805, 9.402, 8.909], [7.857, 9.764, 6.04], [8.806, 3.211, 9.098], [4.35, 6.759, 14.161], [8.753, 5.523, 7.912], [1.642, 5.239, 5.498], [4.064, 8.342, 17.432], [5.622, 3.816, 6.234], [9.032, 7.354, 6.077], [8.516, 5.862, 6.348], [5.888, 6.377, 14.716], [4.952, 2.414, 6.582], [3.111, 1.335, 11.662], [9.152, 8.893, 6.506], [4.192, 6.049, 6.077], [2.104, 0.169, 5.432], [2.278, 7.878, 5.391], [9.487, 4.816, 5.487], [2.722, 1.709, 10.159], [2.343, 10.618, 12.338], [5.515, 5.344, 6.749], [2.284, 7.912, 8.473], [4.75, 1.36, 11.86], [2.138, 6.531, 7.651], [2.01, 1.713, 7.62], [8.33, 1.689, 9.439], [1.362, 9.725, 13.308], [1.599, 3.585, 13.242], [10.166, 5.327, 11.548], [3.814, 0.082, 8.5], [1.738, 9.137, 7.577], [10.387, 5.111, 9.948], [8.975, 4.967, 14.669], [5.412, 9.796, 10.416], [7.189, 3.338, 13.566], [6.096, 0.54, 11.235], [0.465, 4.179, 5.912], [3.65, 2.209, 5.635], [5.588, 4.938, 15.442], [8.111, 10.668, 24.537], [2.863, 3.657, 24.554], [8.537, 8.582, 20.39], [2.864, 10.662, 24.542], [5.307, 7.154, 24.603], [5.622, 10.012, 19.554], [6.736, 3.657, 23.063], [10.551, 3.661, 24.6], [8.111, 3.664, 24.53], [1.491, 10.662, 23.07], [10.552, 7.164, 24.594], [8.127, 5.342, 17.22], [8.877, 1.319, 14.759], [9.917, 10.721, 16.863], [10.178, 1.879, 19.278], [3.342, 1.173, 17.576], [7.768, 5.358, 20.376], [2.863, 7.164, 24.553], [5.307, 3.652, 24.598], [1.493, 3.664, 23.079], [11.0, 3.702, 19.074], [9.228, 4.016, 20.03], [10.876, 5.412, 22.785], [10.503, 10.515, 18.705], [2.899, 8.91, 22.591], [1.778, 10.775, 20.926], [6.728, 10.789, 20.975], [7.266, 2.013, 18.757], [8.148, 8.912, 22.586], [2.17, 8.871, 20.12], [10.874, 8.913, 22.779], [1.922, 7.154, 20.991], [2.902, 5.414, 22.598], [9.406, 8.912, 24.168], [4.155, 1.905, 24.176], [8.408, 1.936, 20.401], [4.295, 8.873, 20.288], [8.149, 5.42, 22.581], [2.794, 2.101, 20.566], [5.306, 10.654, 24.601], [6.865, 7.143, 21.022], [10.552, 10.662, 24.593], [9.402, 1.912, 24.164], [8.146, 1.913, 22.579], [9.124, 7.777, 16.595], [6.907, 3.449, 20.973], [10.875, 1.915, 22.78], [5.62, 1.905, 22.779], [4.439, 1.247, 19.552], [1.99, 10.402, 18.387], [5.625, 5.408, 22.788], [4.155, 8.904, 24.176], [4.101, 3.701, 20.444], [5.608, 3.099, 19.308], [9.403, 5.412, 24.168], [10.814, 1.644, 15.631], [6.737, 10.658, 23.068], [1.427, 3.548, 20.899], [6.794, 5.896, 13.363], [0.994, 4.706, 12.266], [2.899, 1.917, 22.591], [5.623, 8.906, 22.785], [8.675, 6.808, 19.324], [8.113, 7.163, 24.547], [2.259, 2.592, 18.628], [1.494, 7.163, 23.076], [6.742, 7.158, 23.073], [4.158, 5.405, 24.181], [7.433, 7.157, 17.509], [9.046, 10.516, 20.217], [10.579, 8.714, 19.634], [0.436, 2.594, 13.759], [2.332, 1.931, 16.084], [4.608, 9.924, 17.654], [8.78, 1.831, 12.562], [10.194, 3.24, 16.769], [6.738, 7.507, 15.475], [3.18, 4.524, 16.57], [6.166, 5.053, 19.141], [0.973, 10.37, 14.746], [10.246, 5.836, 16.37], [7.256, 8.932, 18.852], [2.233, 8.365, 13.576], [1.882, 6.483, 15.443], [4.855, 4.057, 12.836], [9.675, 8.594, 10.311], [8.929, 9.362, 14.785], [5.293, 7.309, 17.704], [4.829, 2.757, 17.419], [8.887, 4.326, 12.055], [4.153, 6.225, 20.481], [7.643, 3.222, 16.281]]}, "run_times": ["melt and quench of 2 cells with the learned potential PET-MAD, 64 runs (164 atoms): 2,941 to 5,178 s each on 4 vCPUs (AMD EPYC, Intel Xeon).", "r²SCAN relaxation in VASP, 128 runs (164 atoms): 1,108 to 4,688 s each on 16 vCPUs (AMD EPYC, Intel Xeon).", "HSE06 single point in VASP, 4 runs (164 atoms): 1,620 to 2,258 s each on 16 vCPUs (AMD EPYC, Intel Xeon)."]}